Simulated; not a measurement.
{"material": "Pd₃Sn on ZnO(0001)", "family": "contacts to zinc oxide and gallium oxide", "design": {"semiconductor": "ZnO", "face": "(0001)", "contact": "Pd3Sn"}, "name": "Pd₃Sn on ZnO(0001)", "semiconductor": "ZnO", "semiconductor_face": "(0001)", "contact": "Pd3Sn", "contact_structure": "relaxed from COD 9004160", "contact_space_group": "Pm-3m", "spin": "none, so any magnetic order is left out", "terminating_element": null, "segregated_element": null, "method": "Periodic cells of alternating semiconductor and contact, each with two interfaces and its own orientation of the contact, which takes the strain. The learned potential PET-MAD chose each cell's endings and arrangement. Our DFT code then relaxed all but the semiconductor's middle in r²SCAN (PAW, 480 eV). A barrier joins r²SCAN's Fermi level to the bulk's HSE06 band edges through the electrostatic potential in that middle, with spin–orbit coupling in the valence edge. It is the named face's, and the interface energy is the mean of that face's and the opposite one's. The interface energy is against the bulk semiconductor and the strained contact, whose strain energy is the learned potential's, at the chemical potentials given, and against the pure element for any added atoms. A relaxation has settled once its forces are under 0.12 eV/Å and the next step promises under 0.03 eV, or once they are under 0.35 eV/Å and two steps have gained under 0.03 eV.", "check_against_measurements": {"summary": "This method failed its comparison with measurements on such contacts. Against published electron barriers of 28 contacts on ZnO and β-Ga₂O₃, it was 0.57 eV off (root mean square), and 0.28 eV too low on average. The difference between two contacts was 0.75 eV off, which is worse than the 0.25 eV of predicting none, as it makes barriers vary with the metal far more than measured ones do. Compounds and interface energies are unchecked. That comparison came before the search was made to favour stoichiometric faces, and a rerun of most of its cases was still worse than predicting none. The calculated gaps of ZnO and β-Ga₂O₃ are only 2.50 and 4.19 eV, against a measured 3.35 (as quoted in Allen's thesis, University of Canterbury, 2008) and 4.88 (as quoted by Mock et al., Physical Review B 96, 245205, 2017), so hole barriers are probably too low. So these values are this method's, and aren't known to be a real contact's.", "properties": {}}, "notes": ["on this polar face the barrier is rough, as the potential's slope in the semiconductor's middle is followed in a straight line to the face", "every interface is clean and at 0 K; the search lets the outer 3 to 4 Å of each crystal mix, which for a reactive metal can take up most or all of the contact, as that may be only 11 Å thick", "the search is short and can miss the lowest arrangement, and the barriers have no image lowering or band bending", "the k-mesh is shifted to leave out the zone's centre, so states at a band's very edge aren't sampled; a negative barrier means that the Fermi level lies in the band, and its size is rough", "VASP supplied the band edges' small steps from the k-mesh to the true extrema, and the spin–orbit shift", "the search could add or remove outer atoms, so the element that meets the contact needn't be the one that usually ends this face"], "caution": "Some of these results are doubtful; see the notes after them.", "electron_barrier_eV": 0.22, "hole_barrier_eV": 2.28, "hse06_band_gap_eV": 2.5, "interface_energy_J_per_m2": 0.98, "values_are": "means over the cells", "cells_without_a_result": 0, "barrier_standard_error_eV": 0.19, "barrier_standard_error_is": "from the 0.27 eV by which such a contact's cells usually scatter", "chemical_potentials_against_the_elements_eV": {"Zn": -1.64, "O": -1.64, "Pd": -0.36, "Sn": -1.08}, "cells": [{"contact_face": "(100)", "contact_strains_percent": [-0.9, -4.6], "area_angstrom2": 45.4, "formula": "O50Pd27Sn13Zn45", "electron_barrier_eV": 0.11, "hole_barrier_eV": 2.39, "interface_energy_J_per_m2": 0.69, "rough_electron_barrier_at_the_opposite_face_eV": 0.21, "k_mesh": [6, 4, 1], "largest_force_eV_per_angstrom": 0.045, "relaxation_settled": true, "thickest_mixed_layer_angstrom": 0.0, "contact_atoms": 40, "contact_atoms_over_3.6_angstrom_from_the_semiconductors": 26, "structure_from_the_learned_potential": {"lattice_angstrom": [[0.0, 5.61, 0.0], [-8.097, -2.805, 0.0], [-3.76, -0.092, 39.208]], "species": ["Pd", "Pd", "Pd", "Pd", "Pd", "Pd", "Sn", "Sn", "Sn", "Pd", "Pd", "O", "O", "O", "O", "O", "Zn", "Zn", "Zn", "Zn", "Zn", "O", "O", "O", "O", "O", "Zn", "Zn", "Zn", "Zn", "Zn", "O", "O", "O", "O", "O", "Zn", "Zn", "Zn", "Zn", "Zn", "O", "O", "O", "O", "O", "Zn", "Zn", "Zn", "Zn", "Zn", "O", "O", "O", "O", "O", "Zn", "Zn", "Zn", "Zn", "Zn", "O", "O", "O", "O", "O", "Zn", "Zn", "Zn", "Zn", "Zn", "O", "O", "O", "O", "O", "Zn", "Zn", "Zn", "Zn", "Zn", "O", "O", "O", "O", "O", "Zn", "Zn", "Zn", "Zn", "Zn", "O", "O", "O", "O", "O", "Zn", "Zn", "Zn", "Zn", "Zn", "O", "O", "O", "O", "O", "Sn", "Sn", "Sn", "Sn", "Pd", "Pd", "Pd", "Pd", "Pd", "Pd", "Pd", "Pd", "Pd", "Pd", "Sn", "Sn", "Sn", "Pd", "Pd", "Pd", "Pd", "Pd", "Pd", "Pd", "Pd", "Pd", "Sn", "Sn", "Sn"], "cartesian_positions_angstrom": [[-0.81, 4.223, -15.005], [-0.807, 1.418, -15.008], [-3.508, 1.418, -14.87], [-6.204, 1.416, -14.863], [-6.204, -1.39, -14.853], [-3.509, 4.22, -14.855], [-4.854, 2.802, -12.975], [-2.357, 0.021, -12.91], [-7.356, 0.021, -12.91], [-1.974, 2.812, -12.854], [-7.744, 2.815, -12.853], [-3.196, -0.002, -10.865], [-6.516, -0.001, -10.864], [-4.857, 2.797, -10.827], [-8.083, 2.808, -10.623], [-1.628, 2.809, -10.626], [-4.857, -0.897, -10.223], [-6.485, 1.851, -10.121], [-3.227, 1.852, -10.124], [-1.589, 4.656, -10.056], [-0.026, 1.851, -10.055], [-4.856, -0.927, -8.251], [-3.255, 1.862, -8.162], [-6.457, 1.862, -8.159], [-1.63, 4.68, -8.097], [-8.083, -0.93, -8.097], [-8.083, 2.794, -7.498], [-1.631, 2.794, -7.498], [-4.856, 2.829, -7.528], [-3.262, -0.001, -7.504], [-6.452, -0.002, -7.503], [-6.468, 0.001, -5.542], [-3.247, 0.002, -5.543], [-4.858, 2.814, -5.562], [0.005, -0.002, -5.531], [-1.624, 2.803, -5.531], [0.001, 1.871, -4.903], [-4.858, -0.938, -4.893], [-6.471, 1.871, -4.9], [-1.621, 4.676, -4.903], [-3.245, 1.871, -4.9], [0.0, 1.87, -2.929], [-4.858, -0.935, -2.929], [-6.478, 1.87, -2.929], [-1.619, 4.675, -2.929], [-3.239, 1.87, -2.929], [-6.478, 0.0, -2.296], [-3.239, 0.0, -2.296], [-4.858, 2.805, -2.296], [0.0, 0.0, -2.296], [-1.619, 2.805, -2.296], [-6.478, 0.0, -0.316], [-3.239, 0.0, -0.316], [-4.858, 2.805, -0.316], [0.0, 0.0, -0.316], [-1.619, 2.805, -0.316], [0.0, 1.87, 0.316], [-4.858, -0.935, 0.316], [-6.478, 1.87, 0.316], [-1.619, 4.675, 0.316], [-3.239, 1.87, 0.316], [0.0, 1.87, 2.296], [-4.858, -0.935, 2.296], [-6.478, 1.87, 2.296], [-1.619, 4.675, 2.296], [-3.239, 1.87, 2.296], [-6.478, 0.0, 2.929], [-3.239, 0.0, 2.929], [-4.858, 2.805, 2.929], [0.0, 0.0, 2.929], [-1.619, 2.805, 2.929], [-6.476, -0.001, 4.912], [-3.239, -0.001, 4.917], [-4.858, 2.806, 4.917], [-0.002, -0.001, 4.912], [-1.62, 2.806, 4.917], [0.002, 1.867, 5.518], [-4.86, -0.935, 5.528], [-6.48, 1.867, 5.518], [-1.619, 4.675, 5.528], [-3.239, 1.868, 5.524], [-8.089, -0.94, 7.507], [-6.484, 1.864, 7.507], [-4.863, -0.932, 7.524], [-1.614, 4.678, 7.525], [-3.239, 1.865, 7.521], [-1.609, 2.798, 8.099], [-4.87, 2.799, 8.099], [-3.239, -0.008, 8.115], [-8.088, -2.8, 8.124], [-6.486, 0.004, 8.127], [-1.602, 2.79, 10.092], [-4.879, 2.793, 10.092], [-8.077, -2.788, 10.124], [-6.498, 0.015, 10.127], [-3.24, -0.02, 10.133], [-3.243, 1.87, 10.635], [-1.602, 4.664, 10.671], [-4.877, -0.946, 10.679], [-8.095, -0.934, 10.746], [-6.483, 1.871, 10.745], [-3.243, 2.133, 12.603], [-1.297, 4.51, 12.624], [-5.157, -1.09, 12.64], [-6.404, 1.821, 12.775], [-0.057, 1.833, 12.783], [-1.688, 2.812, 13.758], [-4.804, 2.806, 13.766], [-6.31, 0.003, 13.947], [-0.208, 0.008, 13.98], [-3.216, -0.083, 13.959], [-4.582, 1.308, 15.931], [-1.85, 1.321, 15.934], [-7.23, -1.463, 16.022], [-7.288, 1.346, 16.023], [-1.87, 4.156, 16.014], [-4.554, -1.463, 16.021], [-5.897, 2.711, 18.107], [-3.211, -0.039, 18.073], [-0.536, 2.715, 18.099], [-5.91, -0.073, 18.085], [-3.216, 2.728, 18.021], [-0.515, -0.07, 18.088], [-4.562, 1.327, 20.16], [-1.869, 4.127, 20.142], [-7.266, -1.477, 20.147], [-7.271, 1.316, 20.152], [-4.559, -1.477, 20.139], [-1.868, 1.334, 20.159], [-5.948, 2.733, 22.197], [-3.183, -0.08, 22.201], [-0.518, 2.724, 22.262], [-5.908, -0.079, 22.209], [-3.221, 2.728, 22.214], [-0.518, -0.08, 22.212]]}, "structure_relaxed_in_r2scan": {"lattice_angstrom": [[0.0, 5.61, 0.0], [-8.097, -2.805, 0.0], [-3.77, -0.082, 39.149]], "species": ["Pd", "Pd", "Pd", "Pd", "Pd", "Pd", "Sn", "Sn", "Sn", "Pd", "Pd", "O", "O", "O", "O", "O", "Zn", "Zn", "Zn", "Zn", "Zn", "O", "O", "O", "O", "O", "Zn", "Zn", "Zn", "Zn", "Zn", "O", "O", "O", "O", "O", "Zn", "Zn", "Zn", "Zn", "Zn", "O", "O", "O", "O", "O", "Zn", "Zn", "Zn", "Zn", "Zn", "O", "O", "O", "O", "O", "Zn", "Zn", "Zn", "Zn", "Zn", "O", "O", "O", "O", "O", "Zn", "Zn", "Zn", "Zn", "Zn", "O", "O", "O", "O", "O", "Zn", "Zn", "Zn", "Zn", "Zn", "O", "O", "O", "O", "O", "Zn", "Zn", "Zn", "Zn", "Zn", "O", "O", "O", "O", "O", "Zn", "Zn", "Zn", "Zn", "Zn", "O", "O", "O", "O", "O", "Sn", "Sn", "Sn", "Sn", "Pd", "Pd", "Pd", "Pd", "Pd", "Pd", "Pd", "Pd", "Pd", "Pd", "Sn", "Sn", "Sn", "Pd", "Pd", "Pd", "Pd", "Pd", "Pd", "Pd", "Pd", "Pd", "Sn", "Sn", "Sn"], "cartesian_positions_angstrom": [[-0.808, 4.23, -14.952], [-0.806, 1.425, -14.951], [-3.506, 1.43, -14.851], [-6.202, 1.42, -14.843], [-6.202, -1.384, -14.839], [-3.508, 4.237, -14.839], [-4.854, 2.815, -12.982], [-2.323, 0.033, -12.917], [-7.389, 0.027, -12.918], [-2.043, 2.826, -12.85], [-7.67, 2.822, -12.85], [-3.183, -0.002, -10.86], [-6.534, -0.004, -10.861], [-4.858, 2.796, -10.818], [-8.094, 2.805, -10.593], [-1.624, 2.806, -10.594], [-4.858, -0.895, -10.245], [-6.484, 1.85, -10.128], [-3.232, 1.851, -10.126], [-1.6, 4.655, -10.041], [-0.021, 1.85, -10.04], [-4.858, -0.926, -8.254], [-3.258, 1.859, -8.151], [-6.458, 1.859, -8.152], [-1.634, 4.679, -8.074], [-8.083, -0.931, -8.074], [-8.081, 2.79, -7.504], [-1.635, 2.791, -7.504], [-4.858, 2.832, -7.539], [-3.268, -0.002, -7.508], [-6.449, -0.002, -7.508], [-6.467, 0.0, -5.536], [-3.249, 0.0, -5.536], [-4.858, 2.814, -5.56], [0.006, -0.004, -5.525], [-1.625, 2.8, -5.524], [0.002, 1.871, -4.911], [-4.858, -0.94, -4.897], [-6.469, 1.871, -4.907], [-1.621, 4.676, -4.911], [-3.247, 1.871, -4.907], [0.0, 1.87, -2.929], [-4.858, -0.935, -2.929], [-6.478, 1.87, -2.929], [-1.619, 4.675, -2.929], [-3.239, 1.87, -2.929], [-6.478, 0.0, -2.296], [-3.239, 0.0, -2.296], [-4.858, 2.805, -2.296], [0.0, 0.0, -2.296], [-1.619, 2.805, -2.296], [-6.478, 0.0, -0.316], [-3.239, 0.0, -0.316], [-4.858, 2.805, -0.316], [0.0, 0.0, -0.316], [-1.619, 2.805, -0.316], [0.0, 1.87, 0.316], [-4.858, -0.935, 0.316], [-6.478, 1.87, 0.316], [-1.619, 4.675, 0.316], [-3.239, 1.87, 0.316], [0.0, 1.87, 2.296], [-4.858, -0.935, 2.296], [-6.478, 1.87, 2.296], [-1.619, 4.675, 2.296], [-3.239, 1.87, 2.296], [-6.478, 0.0, 2.929], [-3.239, 0.0, 2.929], [-4.858, 2.805, 2.929], [0.0, 0.0, 2.929], [-1.619, 2.805, 2.929], [-6.472, -0.007, 4.902], [-3.235, -0.006, 4.908], [-4.854, 2.802, 4.908], [-0.002, -0.008, 4.902], [-1.619, 2.804, 4.908], [0.004, 1.864, 5.52], [-4.854, -0.937, 5.539], [-6.477, 1.864, 5.521], [-1.618, 4.672, 5.544], [-3.236, 1.862, 5.533], [-8.088, -0.949, 7.491], [-6.478, 1.855, 7.493], [-4.854, -0.938, 7.52], [-1.612, 4.671, 7.527], [-3.231, 1.85, 7.514], [-1.603, 2.788, 8.121], [-4.862, 2.789, 8.112], [-3.235, -0.013, 8.156], [-8.077, -2.806, 8.142], [-6.486, -0.006, 8.14], [-1.592, 2.773, 10.092], [-4.859, 2.773, 10.079], [-8.051, -2.8, 10.118], [-6.501, -0.01, 10.112], [-3.231, -0.03, 10.165], [-3.231, 1.869, 10.691], [-1.577, 4.652, 10.695], [-4.88, -0.965, 10.704], [-8.086, -0.951, 10.798], [-6.464, 1.848, 10.774], [-3.21, 2.223, 12.639], [-1.155, 4.465, 12.6], [-5.267, -1.201, 12.613], [-6.22, 1.674, 12.731], [-0.127, 1.79, 12.799], [-1.645, 2.86, 13.789], [-4.825, 2.778, 13.784], [-6.227, -0.012, 13.983], [-0.359, 0.061, 14.07], [-3.223, -0.048, 14.007], [-4.602, 1.31, 15.958], [-1.877, 1.361, 15.961], [-7.245, -1.432, 16.029], [-7.306, 1.371, 15.976], [-1.887, 4.199, 16.031], [-4.572, -1.444, 16.003], [-5.925, 2.729, 18.098], [-3.228, -0.027, 18.08], [-0.539, 2.747, 18.096], [-5.932, -0.053, 18.094], [-3.237, 2.754, 18.027], [-0.524, -0.045, 18.104], [-4.571, 1.35, 20.135], [-1.881, 4.145, 20.128], [-7.278, -1.458, 20.145], [-7.281, 1.332, 20.155], [-4.572, -1.458, 20.124], [-1.879, 1.357, 20.151], [-5.947, 2.75, 22.191], [-3.202, -0.065, 22.193], [-0.529, 2.745, 22.255], [-5.913, -0.06, 22.185], [-3.233, 2.745, 22.189], [-0.53, -0.059, 22.172]]}}, {"contact_face": "(111)", "contact_strains_percent": [-0.9, -0.9], "area_angstrom2": 27.3, "formula": "O27Pd18Sn6Zn27", "electron_barrier_eV": 0.32, "hole_barrier_eV": 2.18, "interface_energy_J_per_m2": 1.27, "rough_electron_barrier_at_the_opposite_face_eV": 1.04, "k_mesh": [6, 6, 1], "largest_force_eV_per_angstrom": 0.116, "relaxation_settled": true, "thickest_mixed_layer_angstrom": 0.0, "contact_atoms": 24, "contact_atoms_over_3.6_angstrom_from_the_semiconductors": 16, "structure_from_the_learned_potential": {"lattice_angstrom": [[0.0, 5.61, 0.0], [-4.858, -2.805, 0.0], [-2.363, -1.125, 37.742]], "species": ["Pd", "Sn", "Pd", "Pd", "Pd", "Pd", "Pd", "Sn", "O", "O", "O", "Zn", "Zn", "Zn", "O", "O", "O", "Zn", "Zn", "Zn", "O", "O", "O", "Zn", "Zn", "Zn", "O", "O", "O", "Zn", "Zn", "Zn", "O", "O", "O", "Zn", "Zn", "Zn", "O", "O", "O", "Zn", "Zn", "Zn", "O", "O", "O", "Zn", "Zn", "Zn", "O", "O", "O", "Zn", "Zn", "Zn", "Zn", "O", "O", "O", "Zn", "Zn", "Pd", "Pd", "Pd", "Sn", "Pd", "Sn", "Pd", "Pd", "Pd", "Pd", "Sn", "Pd", "Pd", "Pd", "Sn", "Pd"], "cartesian_positions_angstrom": [[-2.462, 2.993, -15.305], [-2.476, 0.2, -15.166], [-0.012, 4.371, -15.211], [-0.036, 1.578, -15.202], [-1.718, 4.371, -13.001], [-1.753, 1.656, -12.929], [-4.084, 0.145, -12.855], [-4.235, 2.967, -12.817], [-4.782, 2.82, -10.738], [-3.284, 0.01, -10.73], [-1.636, 2.772, -10.722], [-1.636, -0.943, -10.225], [-0.024, 1.904, -10.077], [-3.189, 1.827, -10.034], [-1.615, -0.928, -8.212], [-0.001, 1.865, -8.109], [-3.239, 1.864, -8.081], [-1.615, 2.832, -7.511], [-3.222, -0.023, -7.505], [-0.02, 5.6, -7.507], [-3.235, -0.005, -5.53], [-0.004, -0.002, -5.531], [-1.618, 2.811, -5.534], [-0.001, 1.868, -4.91], [-1.619, 4.674, -4.898], [-3.238, 1.869, -4.913], [0.0, 1.87, -2.929], [-1.619, 4.675, -2.929], [-3.239, 1.87, -2.929], [-3.239, 0.0, -2.296], [0.0, 0.0, -2.296], [-1.619, 2.805, -2.296], [-3.239, 0.0, -0.316], [0.0, 0.0, -0.316], [-1.619, 2.805, -0.316], [0.0, 1.87, 0.316], [-1.619, 4.675, 0.316], [-3.239, 1.87, 0.316], [0.0, 1.87, 2.296], [-1.619, 4.675, 2.296], [-3.239, 1.87, 2.296], [-3.239, 0.0, 2.929], [0.0, 0.0, 2.929], [-1.619, 2.805, 2.929], [-3.24, 0.01, 4.912], [0.007, -0.004, 4.912], [-1.629, 2.801, 4.912], [-0.002, 1.869, 5.5], [-1.621, 4.674, 5.5], [-3.24, 1.869, 5.561], [-1.621, -0.936, 7.483], [-0.001, 1.869, 7.483], [-3.24, 1.869, 7.568], [-3.241, -0.041, 8.117], [-1.586, 2.824, 8.117], [-0.037, 0.019, 8.116], [-3.241, 1.87, 10.411], [-3.24, -0.042, 10.111], [-1.586, 2.826, 10.111], [-0.04, 0.019, 10.11], [-1.623, -0.937, 10.905], [-0.003, 1.867, 10.934], [-0.847, 0.476, 13.139], [-3.24, -0.981, 13.137], [-0.785, 3.286, 13.142], [-3.246, 1.861, 13.31], [-2.441, 0.442, 15.54], [-0.004, 1.861, 15.478], [-0.016, 4.678, 15.551], [-2.421, 3.269, 15.542], [-4.043, -2.342, 17.866], [-4.046, 0.456, 17.864], [-1.622, -0.943, 17.905], [-1.614, 1.858, 17.842], [-0.828, 3.26, 20.173], [-0.832, 0.47, 20.184], [-3.24, 1.859, 20.191], [-3.264, -0.946, 20.233]]}, "structure_relaxed_in_r2scan": {"lattice_angstrom": [[0.0, 5.61, 0.0], [-4.858, -2.805, 0.0], [-2.358, -1.134, 37.746]], "species": ["Pd", "Sn", "Pd", "Pd", "Pd", "Pd", "Pd", "Sn", "O", "O", "O", "Zn", "Zn", "Zn", "O", "O", "O", "Zn", "Zn", "Zn", "O", "O", "O", "Zn", "Zn", "Zn", "O", "O", "O", "Zn", "Zn", "Zn", "O", "O", "O", "Zn", "Zn", "Zn", "O", "O", "O", "Zn", "Zn", "Zn", "O", "O", "O", "Zn", "Zn", "Zn", "O", "O", "O", "Zn", "Zn", "Zn", "Zn", "O", "O", "O", "Zn", "Zn", "Pd", "Pd", "Pd", "Sn", "Pd", "Sn", "Pd", "Pd", "Pd", "Pd", "Sn", "Pd", "Pd", "Pd", "Sn", "Pd"], "cartesian_positions_angstrom": [[-2.492, 2.992, -15.321], [-2.494, 0.207, -15.193], [-0.021, 4.362, -15.224], [-0.046, 1.571, -15.199], [-1.747, 4.38, -13.053], [-1.79, 1.678, -12.963], [-4.11, 0.141, -12.864], [-4.293, 2.961, -12.827], [-4.776, 2.825, -10.714], [-3.259, 0.012, -10.729], [-1.621, 2.764, -10.674], [-1.616, -0.949, -10.224], [0.001, 1.903, -10.072], [-3.188, 1.832, -10.033], [-1.607, -0.928, -8.197], [0.01, 1.867, -8.095], [-3.234, 1.862, -8.069], [-1.608, 2.83, -7.522], [-3.212, -0.022, -7.505], [-0.012, 5.601, -7.508], [-3.231, -0.006, -5.522], [-0.001, -0.002, -5.524], [-1.615, 2.81, -5.532], [0.001, 1.87, -4.915], [-1.615, 4.672, -4.903], [-3.233, 1.87, -4.918], [0.0, 1.87, -2.929], [-1.619, 4.675, -2.929], [-3.239, 1.87, -2.929], [-3.239, 0.0, -2.296], [0.0, 0.0, -2.296], [-1.619, 2.805, -2.296], [-3.239, 0.0, -0.316], [0.0, 0.0, -0.316], [-1.619, 2.805, -0.316], [0.0, 1.87, 0.316], [-1.619, 4.675, 0.316], [-3.239, 1.87, 0.316], [0.0, 1.87, 2.296], [-1.619, 4.675, 2.296], [-3.239, 1.87, 2.296], [-3.239, 0.0, 2.929], [0.0, 0.0, 2.929], [-1.619, 2.805, 2.929], [-3.241, 0.012, 4.905], [0.009, -0.007, 4.905], [-1.632, 2.798, 4.905], [-0.002, 1.869, 5.506], [-1.621, 4.674, 5.506], [-3.241, 1.869, 5.575], [-1.623, -0.936, 7.475], [-0.004, 1.868, 7.475], [-3.243, 1.868, 7.568], [-3.243, -0.048, 8.136], [-1.583, 2.826, 8.136], [-0.044, 0.022, 8.136], [-3.244, 1.867, 10.414], [-3.241, -0.044, 10.111], [-1.592, 2.826, 10.111], [-0.042, 0.015, 10.111], [-1.624, -0.937, 10.929], [-0.007, 1.867, 10.983], [-0.85, 0.497, 13.156], [-3.247, -0.98, 13.144], [-0.767, 3.292, 13.15], [-3.242, 1.871, 13.325], [-2.45, 0.434, 15.533], [-0.008, 1.86, 15.516], [-0.026, 4.68, 15.549], [-2.419, 3.272, 15.533], [-4.037, -2.341, 17.866], [-4.043, 0.457, 17.866], [-1.623, -0.94, 17.906], [-1.612, 1.858, 17.827], [-0.84, 3.255, 20.162], [-0.848, 0.466, 20.174], [-3.252, 1.853, 20.2], [-3.275, -0.954, 20.237]]}}], "notes_on_the_results": {"known_limit": "This design's search didn't favour stoichiometric faces.", "notes": ["in cell 1 the two interfaces together hold much more O than the semiconductor's formula gives, as the search could add and remove atoms; a real contact with less O to draw on could have another barrier", "the chemical potentials given are in the middle of the range that the two crystals allow; the search could add or remove atoms at those, as if from a reservoir, and the interface energy includes what that gained; had the two crystals been their only source, with pure elements left over, the same cells would give about 2.1 J/m², or less if those elements reacted in turn", "at electron barriers under 0.37 eV the Fermi level is inside r²SCAN's own conduction band, whose electrons may hold the barrier up"]}, "run_times": ["structure search with the learned potential PET-MAD, 2 runs (78 to 135 atoms): 380 to 624 s each on 16 vCPUs (AMD EPYC).", "r²SCAN relaxation in our DFT code, 2 runs (78 to 135 atoms): 293 to 388 s each on 16 vCPUs (Intel Xeon).", "r²SCAN single point in our DFT code (135 atoms): 898 s on 16 vCPUs (AMD EPYC).", "r²SCAN single point in our DFT code (78 atoms): 281 s on 16 vCPUs (Intel Xeon)."]}